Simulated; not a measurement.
{"formula": "Sr2ZnAsP", "space_group": "Cmc2_1", "property": "Seebeck coefficient against doping and temperature", "of": {"carriers": "electrons"}, "method": {"name": "Boltzmann equation at a constant relaxation time, on HSE06's bands with spin–orbit coupling, as our own script fitted them to its levels and r²SCAN's", "program": "The DFT code and BoltzTraP2 26.3.1", "known_error": "In our only tests with gaps over 1 eV in r²SCAN, on three oxides and TiCoSb, whose gaps reach 2.2 eV, it fell short of all 14 measured coefficients, typically by a third. Our checks add no k-points between the lines that a note describes, so a value can occasionally be off by several times what they show, above all where many bands cross near an edge, as in a supercell."}, "notes": ["Each mass is that of one parabolic band with as many electrons and the same conductivity or Seebeck coefficient.", "The values without an axis are for grains of all orientations side by side.", "While one sign of carrier conducts, the coefficient depends on how the relaxation time changes with energy, and not on its length. The second set of values has scattering in proportion to the density of states, which in doped crystals missed measurements by more, nearly always falling short, and sometimes had the wrong sign.", "Doping only moves the Fermi level in the static crystal's bands, which is crude at 10²¹ per cm³. Phonon drag and polarons are left out, and whether the crystal can be so doped or so heated isn't calculated."], "caution": "The crystal's structure or ground state is in some doubt; see the notes after the results.", "values": {"net_doping_per_cm3": [1e+18, 1e+19, 1e+20, 1e+21], "seebeck_coefficient_microvolt_per_K": {"300 K": [-317, -167, -76, -36], "600 K": [-471, -285, -136, -61], "900 K": [-556, -362, -190, -82]}, "seebeck_coefficient_with_scattering_by_density_of_states_microvolt_per_K": {"300 K": [-225, -58, -34, -14], "600 K": [-343, -159, -57, -9], "900 K": [-427, -235, -89, -13]}, "seebeck_coefficient_by_axis_microvolt_per_K": {"a": {"300 K": [-350, -204, -91, -35], "600 K": [-511, -321, -153, -59], "900 K": [-583, -387, -205, -80]}, "b": {"300 K": [-288, -125, -14, -67], "600 K": [-399, -211, -56, -105], "900 K": [-473, -280, -119, -130]}, "c": {"300 K": [-309, -153, -71, -32], "600 K": [-455, -270, -127, -57], "900 K": [-541, -348, -180, -78]}}, "conductivity_over_relaxation_time_1e18_per_ohm_m_s": {"300 K": [0.13, 1.1, 7.9, 48], "600 K": [0.094, 0.9, 7.4, 46], "900 K": [0.077, 0.75, 6.6, 45]}, "conductivity_over_relaxation_time_by_axis_1e18_per_ohm_m_s": {"a": {"300 K": [0.13, 1.3, 14, 96], "600 K": [0.13, 1.3, 13, 93], "900 K": [0.13, 1.3, 12, 89]}, "b": {"300 K": [0.1, 0.79, 2.5, 6.9], "600 K": [0.051, 0.45, 2.0, 7.2], "900 K": [0.029, 0.27, 1.6, 7.7]}, "c": {"300 K": [0.15, 1.2, 7.5, 40], "600 K": [0.098, 0.92, 6.8, 39], "900 K": [0.074, 0.72, 6.1, 37]}}, "undoped_seebeck_coefficient_microvolt_per_K": {"900 K": -288}, "undoped_seebeck_coefficient_with_scattering_by_density_of_states_microvolt_per_K": {"900 K": -560}, "undoped_seebeck_coefficient_by_axis_microvolt_per_K": {"a": {"900 K": -304}, "b": {"900 K": 122}, "c": {"900 K": -518}}, "undoped_conductivity_over_relaxation_time_1e18_per_ohm_m_s": {"900 K": 0.0006}, "undoped_conductivity_over_relaxation_time_by_axis_1e18_per_ohm_m_s": {"a": {"900 K": 0.00099}, "b": {"900 K": 0.00031}, "c": {"900 K": 0.00049}}, "undoped_carriers_of_each_sign_per_cm3": {"900 K": 5100000000000000.0}, "fermi_level_above_the_conduction_band_bottom_eV": {"300 K": [-0.02, 0.06, 0.18, 0.48], "600 K": [-0.13, 0.0, 0.16, 0.47], "900 K": [-0.27, -0.09, 0.12, 0.46]}, "conductivity_mass_in_electron_masses": {"300 K": [0.22, 0.25, 0.35, 0.59], "600 K": [0.3, 0.31, 0.38, 0.61], "900 K": [0.37, 0.37, 0.42, 0.63]}, "seebeck_mass_in_electron_masses": {"300 K": [0.25, 0.33, 0.57, 1.2], "600 K": [0.42, 0.45, 0.57, 1.0], "900 K": [0.54, 0.55, 0.63, 0.96]}, "highest_power_factor_over_relaxation_time_1e10_W_per_m_K2_s": {"300 K": 6.4, "600 K": 18, "900 K": 31}, "doping_at_that_power_factor_per_cm3": {"300 K": 9e+20, "600 K": 8e+20, "900 K": 7e+20}, "seebeck_coefficient_at_that_power_factor_microvolt_per_K": {"300 K": -39, "600 K": -67, "900 K": -96}, "with_a_coefficient_of_at_least_100_microvolt_per_K": {"highest_power_factor_over_relaxation_time_1e10_W_per_m_K2_s": {"300 K": 4.8, "600 K": 14, "900 K": 31}, "doping_at_that_power_factor_per_cm3": {"300 K": 5e+19, "600 K": 1e+20, "900 K": 6e+20}, "seebeck_coefficient_at_that_power_factor_microvolt_per_K": {"300 K": -101, "600 K": -128, "900 K": -100}}, "gap_of_these_bands_eV": 1.43}, "structure": {"cell": {"a": 4.272, "b": 16.475, "c": 7.34}, "sites": [["Sr", "4a", 0, 0.0316, 0], ["Sr", "4a", 0, 0.2026, 0.3164], ["Zn", "4a", 0, 0.4063, 0.1376], ["As", "4a", 0, 0.1667, 0.7267], ["P", "4a", 0, 0.4394, 0.7967]], "relaxed_in": "r²SCAN+rVV10", "starting_structure": "a calculated one from the Open Quantum Materials Database"}, "ground_state": {"method": "r²SCAN+rVV10", "program": "dft", "energy_above_hull_meV_per_atom": 9, "magnetic_order": "none"}, "notes_on_the_results": {"notes": ["The bands are r²SCAN's, corrected by a fit to HSE06's own levels at 42 k-points. Near the edges the fit misses a point that is left out of it by about 4 meV, on average.", "The bands have a gap of 1.43 eV, against a gap of 1.11 eV in r²SCAN with spin–orbit coupling.", "Within 0.3 eV of their bottom, the conduction bands have minima at Γ (one valley) and at the zone-boundary point k = (0, 1, 0) (one valley, 0.09 eV higher). Here k is in the reciprocal axes of the conventional cell. Valleys with a barrier of under 15 meV between them count as one. Where two bands cross, the interpolation can make the crossing look like a valley.", "The sums count the calculated bands' states within 1.2 eV of the band edges, with BoltzTraP2's limit on the Fermi function's argument (fd._FD_XMAX) set to 60. For the second set, our script finds the mean squared velocity at each energy in bins of 0.005 meV, on up to eight randomly shifted k-meshes.", "BoltzTraP2 interpolated the bands from 333 k-points that symmetry leaves distinct, and misses further points near the edges by about 1 meV. The crystal's lattice planes lie up to 8.2 Å apart, so each k-point near a band edge was put on a line of 16 across the zone, at right angles to those planes. As a check, the sums were repeated with lines of half as many, and with a Fourier series that is smoother from one line to the next, each time with other random shifts. That changes the given tables of Seebeck coefficients and conductivities by 3% or less, with a coefficient's size taken as at least 86 μV/K and at most 500.", "The undoped values hang on the gap, and the coefficient above all on the assumption that electrons and holes have the same relaxation time. At 900 K they hold only for a perfect crystal, since a real one's defects can outnumber so few carriers. At 300 and 600 K so few carriers cross the gap that they aren't given.", "The highest power factor is sought among the dopings of 10¹⁷ to 10²¹ per cm³ that give the coefficient the carriers' own sign, and leave the Fermi level within 0.5 eV of the gap. At 300, 600 and 900 K its coefficient is under 100 μV/K in size, so the carriers' own conduction of heat would leave a poor thermoelectric.", "The remaining notes are on the crystal's structure and ground state.", "Another structure of this formula, one from OQMD in space group Cmc2_1 too but with its atoms arranged differently, lies 9 meV per atom below the crystal.", "At its size, the gap in r²SCAN+rVV10 is typically 20 to 40% too narrow, by our tests, and can be under half the real one."]}, "run_times": {"this_property": ["r²SCAN single point, 2 runs (10 atoms): 12 s (40 k-points) and 18 s (160 k-points) on 4 vCPUs (AMD EPYC).", "r²SCAN single point with band energies, 2 runs (10 atoms, 40 k-points): 11 s (bands at 8 k-points) and 24 s (bands at 66 k-points) on 4 vCPUs (AMD EPYC).", "r²SCAN+SOC single point with band energies, 5 runs (10 atoms, 40 k-points): from 9 s (bands at 5 k-points) to 53 s (bands at 54 k-points) on 16 vCPUs, summing to 2.7 min.", "r²SCAN+SOC single point with band energies (10 atoms, 40 k-points, bands at 4 k-points): 54 s on 4 vCPUs (Intel Xeon).", "Gaussian-process model of a hybrid's correction to the bands, 3 runs: 2 s each on 4 vCPUs (AMD EPYC), summing to 6 s.", "HSE06+SOC single point with band energies, 3 runs (10 atoms, 36 k-points, light settings): from 1.8 min to 4.8 min (both of those: bands at 9 k-points) on 16 vCPUs, summing to 9.0 min.", "r²SCAN+SOC single point with band energies, 2 runs (10 atoms, 40 k-points, bands at 103 k-points): 1.7 to 2.4 min each on 16 vCPUs (Intel Xeon).", "BoltzTraP2, band interpolation and Boltzmann transport, 3 runs (10 atoms, 18 bands): from 19 s to 67 s (both of those: 333 irreducible k-points) on 4 vCPUs, summing to 1.9 min.", "BoltzTraP2, band interpolation and search for valleys (10 atoms, 18 bands, 133 irreducible k-points): 16 s on 4 vCPUs (Intel Xeon).", "Together these used 4.5 vCPU-hours."]}}